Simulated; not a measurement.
{"formula": "CrO2F2", "space_group": "P2_1/c", "property": "a calculation that gave no result", "of": {"calculation": "a search for hops in a learned potential", "settings": {"ion": "F", "by": "vacancy"}}, "method": {"name": "a search for hops in a learned potential, for the crystal as relaxed in r²SCAN+rVV10", "program": "UPET 0.3.1, and the DFT code"}, "notes": ["The remaining notes are on the crystal's structure and ground state.", "In a chromate or an alkali metal's vanadate, the gap in r²SCAN+rVV10 can be too wide, as four were by 15 to 23% in our tests."], "caution": "The crystal's structure or ground state is in some doubt; see the notes after the results.", "structure": {"cell": {"a": 5.717, "b": 4.853, "c": 8.823, "beta": 93.06}, "sites": [["Cr", "4e", 0.1924, 0.0574, 0.3749], ["O", "4e", 0.305, 0.1755, 0.9409], ["O", "4e", 0.3969, 0.6126, 0.8134], ["F", "4e", 0.0457, 0.1759, 0.2056], ["F", "4e", 0.1527, 0.6398, 0.0474]], "relaxed_in": "r²SCAN+rVV10", "starting_structure": "a measured one from the Crystallography Open Database"}, "ground_state": {"method": "r²SCAN+rVV10", "program": "dft", "energy_above_hull_meV_per_atom": 115, "magnetic_order": "none"}, "notes_on_the_results": {"notes": ["No barrier is given for F by vacancies, since the search in the learned potential failed to reach the saddle of a hop that may decide the barrier, and a second search, in PET-OMat, gave no sound path either. So DFT had no sound path to calculate. The search ran in the learned potential PET-MAD, in a supercell of 80 atoms that repeats every 10.3 Å, with the crystal's lattice held. The vacancy and its saddles were then relaxed again in a cell of 320 atoms (17.1 Å), whose energies are given. The potential has no notion of charge. The vacancy can rest in several forms. The lowest turned up only along one of the paths, and is at F2 (1 atom of Cr has moved 1.4 Å). Another, which is 0.42 eV higher, is split, with one F between two empty sites, F1 and F2, that lie 3.41 Å apart (that F has 1 Cr at 1.71 Å and 3 F at 2.52 to 2.91 Å, and 1 atom of O has moved 2.0 Å). Another, which is 0.61 eV higher, is at F2. Energies are counted from the vacancy's lowest form. The vacancy's lowest hops are one from F2 to F2, of 2.33 Å, with its saddle at 0.69 eV; one from the split form on F1/F2 to F2, in which 2 atoms move together, by 2.61 and 0.91 Å, at 0.72 eV; one from the split form on F1/F2 to the split form on F1/F2, in which 3 atoms move together, by 2.61, 0.91 and 0.91 Å, at 0.92 eV; one from the split form on F1/F2 to the split form on F1/F2, in which 4 atoms move, but not in step, by 2.61, 2.61, 0.91 and 0.91 Å, at 0.98 eV in the smaller cell; one from the split form on F1/F2 to F2, in which 2 atoms move together, by 3.03 and 0.91 Å, at 1.06 eV. A saddle that is given only for the smaller cell couldn't be followed into the larger. Of 40 candidate hops, 18 were followed to a saddle, and 8 of those proved to be several hops in a row. As the potential relaxes them, without DFT, the hops that it followed to a saddle cross the crystal in the bc plane at 0.92 eV, which is at best an upper limit. That figure doesn't count as a value. Halfway along, and roughly relaxed by the potential in the smaller cell, 2 hops whose saddles weren't reached lie at 0.31 eV (though its saddle is probably over 0.65) and 0.87 eV. The search broke down there, so that is no result. Their bands had their highest images at 24.05 eV and 2.68 eV when given up, which is no result either. The search was then repeated with PET-OMat as the potential. As the potential relaxes them, without DFT, the hops that it followed to a saddle cross the crystal in the bc plane at 1.14 eV, which is at best an upper limit. That figure doesn't count as a value. Halfway along, and roughly relaxed by the potential in the smaller cell, 3 hops whose saddles weren't reached lie at 0.85 eV, 1.01 eV and 1.14 eV. The search broke down there, so that is no result. One of their bands had its highest image at 2.37 eV when given up, which is no result either. Every barrier, place, length and energy here, but the perfect crystal's, comes from structures that the learned potential relaxed and DFT didn't. Fixed settings of the search for hops, unless a run says otherwise: BFGS relaxes the defect's forms to 0.015 eV/Å or for 150 steps, whichever comes first. Each hop is first relaxed halfway along, in up to 5 of the roomiest ways past the atoms in between. Only hops that may bear on a barrier, and a few more, get a band, by one of those ways. Another way gets one only if its middle lies below that band's top, so a lower way can be missed. A band starts with 5 to 9 images between its ends, and has springs of 1 eV/Å² and the improved tangent. FIRE moves it to 0.3 eV/Å or for 25 steps, and then, with its top image climbing and looser limits for the others, to 0.04 eV/Å or for 80 steps. A band that passes a resting place is split there. A top image that hasn't settled is then moved on its own, by BFGS. A hop is given up if its ends relax to other places, if over 0.12 eV/Å is left on its top image, or if an atom jumps over 2.2 Å between images. In a larger cell BFGS relaxes each form and saddle to 0.01 eV/Å or for 110 steps, with a saddle kept from moving along its unstable mode, or along its band if none is found. It counts as lost there if its fastest atom's distance to one of its 4 nearest neighbours changes by over 0.3 Å. Any band still running 120 minutes into the search is stopped, and so is any relaxation at 180 minutes. Fixed settings of the denser bands in PET-MAD: up to 12 hops that still have no saddle, and may decide the easiest path or the barrier that was asked for, get such bands from two starts, and keep the lower. Those have 7 to 35 images between their ends, whatever number the run has set, and springs of 5 eV/Å². FIRE moves them whole for up to 250 steps, and only then do their top images climb, by BFGS. They are given up 220 minutes into the search, and in this potential the search's other two limits on time are 180 minutes longer than usual. Within one search, any second potential only recalculates the energies, with no atom moved, and its figures aren't given here.", "The remaining notes are on the crystal's structure and ground state.", "Started from a learned potential's guess instead, DFT relaxes the crystal into another form, with space group P2_1/c and 13.88 Å³ per atom, which is 10 meV per atom lower, and which the energy above the hull doesn't count."]}, "run_times": {"this_calculation": ["The learned potential PET-MAD, relaxations and nudged elastic bands for a vacancy's hops, then single points of the smaller cell in PET-OMat (79 atoms, at least 18 paths, minima and saddles relaxed again with 319 atoms): 4.5 h on 16 vCPUs (AMD EPYC).", "The learned potential PET-OMat, relaxations and nudged elastic bands for a vacancy's hops, then single points of the smaller cell in PET-MAD (79 atoms, at least 23 paths, minima and saddles relaxed again with 319 atoms): 4.8 h on 16 vCPUs (AMD EPYC).", "Together these used 148 vCPU-hours."]}}